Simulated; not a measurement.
{"material": "Pm-3m ZrIr₃(110) on Pm-3m YMg(110)", "family": "joints between two conductors", "design": {"substrate": "YMg", "film": "ZrIr3", "fit": 1}, "method": "One abrupt interface between two stoichiometric slabs in vacuum, at 0 K, with the film strained to the substrate. Indices are on the axes of each space group's standard setting. Each crystal was relaxed beforehand in r²SCAN+rVV10 in VASP. The learned potential PET-MAD ranked its faces and endings, and with D3 chose the arrangement, and but for magnetic metals and some other magnets set the film's thinning and inner displacements and each slab's far face, which DFT holds as they are. r²SCAN+rVV10 in our DFT code (PAW, 480 eV, dipole correction) relaxed up to 6 Å on each side of the interface, and the same atoms of each slab alone, for up to three pairs of endings. The values are those of the pair with the highest work of separation less the cost of its two cuts, which is the potential's less what the bare slabs gain in DFT.", "check_against_measurements": {"summary": "The works were compared with published values for 30 pairs. The 6 pairs of solid elements, whose values rest on estimated surface energies, were 0.27 J/m² off (root mean square), but the 24 of a metal on a carbide, nitride or boride, mostly measured as liquid drops and then raised by 28% (the median by which the solid metals' calculated surface energies exceed their liquids' measured surface tensions), were 1.3 J/m² too high on average, and their differences hardly beat predicting none (1.15 against 1.26 J/m²). The work functions of 41 faces, nearly all of elements, were 0.31 eV off, and 0.11 eV too low on average. Works between other compounds, and the distance, are unchecked. About a fifth of the library was added after this comparison: most of its magnets, ordered alloys and semimetals, every crystal of over 24 atoms, and those with Pr, Nd or a noble gas.", "properties": {"work of separation": {"bar": "missed, with an error in a change of 1.18 J/m², against a bar of 0.45 and 1.44 for predicting no change", "least_change_taken_as_resolved": "1.45 J/m²"}, "contact potential": {"bar": "missed, with an error in a change of 0.41 eV, against a bar of 0.30 and 0.82 for predicting no change", "least_change_taken_as_resolved": "0.45 eV"}}}, "warnings": ["Nothing tests how far the two crystals would react in time, or whether this interface could be grown. Other faces, endings or oxygen contents can give very different values."], "substrate": {"formula": "YMg", "space_group": "Pm-3m", "lattice_lengths_A": [3.802, 3.802, 3.802], "face": "(110)", "cells_in_the_ending": 1, "outer_planes_before_relaxing": "YMg, YMg at 2.7 Å", "on_the_relaxed_bare_face": "each element's outermost atom lies at a depth of 0.0 Å for Mg and 0.3 Å for Y", "bare_work_function_eV": 3.77}, "film": {"formula": "ZrIr3", "space_group": "Pm-3m", "lattice_lengths_A": [3.943, 3.943, 3.943], "face": "(110)", "cells_in_the_ending": 1, "outer_planes_before_relaxing": "Ir₂, ZrIr at 1.4 Å, Ir₂ at 2.8 Å", "on_the_relaxed_bare_face": "each element's outermost atom lies at a depth of 0.0 Å for Ir and 1.3 Å for Zr", "note": "The lattice lengths are the unstrained crystal's, and the bare levels the strained film's.", "bare_work_function_eV": 4.81}, "fit": "1 cell of ZrIr₃(110) on 1 of YMg(110), with [001] along [001], in 20.4 Å² and 30 atoms; the film is strained by −3.6% and −3.6% in the plane and +2.5% along its normal", "values": {"work_of_separation_J_per_m2": 4.81, "shortest_distance_across_A": 2.65, "contact_potential_eV": 1.04}, "standard_errors": {}, "definitions": {"work_of_separation_J_per_m2": "The energy to part the interface into two relaxed slabs, with the film still strained.", "shortest_distance_across_A": "The shortest distance between an atom of the substrate and one of the film.", "contact_potential_eV": "The film's work function less the substrate's, on the bare faces that join."}, "search": ["the learned potential PET-MAD, with D3's dispersion, relaxed 32 placings of 2 pairs of endings, and has a work of separation of 5.02 J/m² for this one", "YMg ends, before relaxing and in one cell of its face, in YMg, YMg at 2.7 Å", "ZrIr₃ ends, before relaxing and in one cell of its face, in Ir₂, ZrIr at 1.4 Å, Ir₂ at 2.8 Å"], "other_endings": [], "bonding": "shortest distance across 2.65 Å (Ir–Mg, the film's atom first); contacts within 1.17 times their covalent radii and 0.7 Å of both atoms' shortest: Ir–Mg 9.8 per nm² at 2.65 Å, Ir–Y 24.5 per nm² at 2.84–3.01 Å", "structure": {"cell_A": [[3.802, 0.0, 0.0], [0.0, 5.377, 0.0], [0.0, 0.0, 40.32]], "symbols": "Y Mg Y Mg Y Mg Y Mg Y Mg Zr Ir Ir Ir Zr Ir Ir Ir Zr Ir Ir Ir Zr Ir Ir Ir Zr Ir Ir Ir", "substrate_atoms": 10, "positions_from_the_learned_potential_A": [[3.8, 5.37, 7.44], [1.9, 2.68, 7.29], [3.8, 2.69, 9.95], [1.9, 5.38, 10.04], [0.0, 0.0, 12.67], [1.9, 2.69, 12.67], [0.0, 2.69, 15.24], [1.91, 0.0, 15.56], [0.01, 5.35, 18.62], [1.91, 2.66, 17.92], [0.01, 2.65, 33.03], [0.01, 5.33, 32.94], [1.91, 1.3, 31.67], [1.91, 3.99, 31.68], [0.01, 5.34, 30.19], [0.01, 2.65, 30.26], [1.91, 3.98, 28.77], [1.91, 1.31, 28.78], [0.01, 2.65, 27.36], [0.01, 5.34, 27.36], [1.91, 1.3, 25.93], [1.91, 3.99, 25.94], [0.01, 5.34, 24.51], [0.01, 2.65, 24.5], [1.91, 4.0, 23.1], [1.91, 1.3, 23.1], [0.01, 2.65, 21.65], [0.01, 5.34, 21.62], [1.91, 1.33, 20.23], [1.91, 3.97, 20.23]], "relaxed_positions_A": [[3.8, 5.37, 7.44], [1.9, 2.68, 7.29], [3.8, 2.69, 9.95], [1.9, 5.38, 10.04], [0.0, 0.0, 12.67], [1.9, 2.69, 12.67], [0.0, 2.69, 15.22], [1.9, 0.0, 15.57], [0.01, 5.34, 18.61], [1.91, 2.65, 17.93], [0.01, 2.65, 33.05], [0.01, 5.34, 32.96], [1.91, 1.31, 31.69], [1.91, 3.99, 31.69], [0.01, 5.34, 30.21], [0.01, 2.65, 30.28], [1.91, 3.99, 28.79], [1.91, 1.31, 28.79], [0.01, 2.65, 27.38], [0.01, 5.34, 27.38], [1.91, 1.31, 25.95], [1.91, 3.99, 25.95], [0.01, 5.34, 24.53], [0.01, 2.65, 24.52], [1.91, 4.0, 23.11], [1.91, 1.3, 23.12], [0.01, 2.65, 21.67], [0.01, 5.34, 21.62], [1.91, 1.33, 20.23], [1.91, 3.97, 20.23]], "largest_force_eV_per_A": 0.029}, "run_times": ["structure search with the learned potential PET-MAD and D3 (30 atoms): 80 s on 16 vCPUs (Intel Xeon).", "r²SCAN+rVV10 relaxation of a slab in our DFT code, 3 runs (10 to 30 atoms): 20 to 51 s each on 16 vCPUs (AMD EPYC, Intel Xeon).", "r²SCAN+rVV10 single point of a slab in our DFT code, 3 runs (10 to 30 atoms): 9 to 100 s each on 16 vCPUs (AMD EPYC, Intel Xeon)."]}